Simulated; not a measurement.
{"formula": "InGa7N8", "space_group": "Cm", "property": "band gap", "method": {"name": "HSE06, without phonons or spin–orbit coupling, but for the values that name the coupling", "program": "dft", "known_error": "In our tests on 150 semiconductors to which it gave 1 to 4 eV, HSE06 missed the measured gap by 0.3 eV on average, and was up to about 1 eV too narrow in ionic ones."}, "notes": ["Whether the gap is direct is left open, since the calculated cell is nearly 4 copies of a smaller one, whose bands it folds together."], "values": {"band_gap_eV": 2.69, "gap_type": null, "least_direct_gap_eV": null, "band_gap_with_spin_orbit_eV": 2.69}, "structure": {"cell": {"a": 10.509, "b": 6.455, "c": 7.669, "beta": 133.15}, "sites": [["In", "2a", 0, 0, 0], ["Ga", "2a", 0.0865, 0, 0.6668], ["Ga", "2a", 0.501, 0, 0.0054], ["Ga", "2a", 0.578, 0, 0.6665], ["Ga", "4b", 0.2498, 0.2524, 0.5026], ["Ga", "4b", 0.3363, 0.2496, 0.1729], ["N", "2a", 0.2018, 0, 0.0009], ["N", "2a", 0.2747, 0, 0.6686], ["N", "2a", 0.69, 0, 0.0039], ["N", "2a", 0.7544, 0, 0.6489], ["N", "4b", 0.0246, 0.2636, 0.1807], ["N", "4b", 0.4376, 0.2522, 0.5038]], "relaxed_in": "r²SCAN", "starting_structure": "an ordered model of a disordered alloy, made by putting other elements into a structure from the Materials Project or the Crystallography Open Database and relaxing it with the learned potential PET-OMat"}, "ground_state": {"method": "r²SCAN", "program": "dft", "energy_above_hull_meV_per_atom": 30, "band_gap_eV": 1.87, "magnetic_order": "none"}, "notes_on_the_results": {"notes": ["Spin–orbit coupling doesn't change the gap in r²SCAN on this structure, and so is taken not to change HSE06's."]}, "run_times": {"this_property": ["HSE06 single point with band energies (16 atoms, 45 k-points, bands at 2 k-points): 26 s on 16 vCPUs (AMD EPYC).", "r²SCAN+SOC single point with band energies (16 atoms, 45 k-points, with a search for the band edges over many further k-points): 30 s on 16 vCPUs (AMD EPYC).", "Together these used 15 vCPU-minutes.", "Of these, the runs added for a study of the band edges with spin–orbit coupling (methods run: r²SCAN+SOC) used 8.0 vCPU-minutes.", "A calculation may also rest on runs that weren't added for it."]}}